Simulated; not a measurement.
{"formula": "MnSiO3", "space_group": "P2_1/c", "property": "relaxed structure and ground state", "method": {"name": "BEEF-vdW", "program": "VASP 6.6.1", "in_general": "The crystal is relaxed with density functional theory in VASP, a plane-wave PAW code, using BEEF-vdW, a nonlocal van der Waals functional that was trained on molecules, solids and surfaces, with spin. DFT starts from a learned potential's guess (PET-MAD or PET-OMat) where that lies near the starting structure, and from the starting structure too where the guess goes far. A few collinear magnetic orders are tried wherever a moment survives, and the relaxation keeps the starting symmetry unless such an order lowers it. All this is at 0 K, for perfectly ordered crystals, without zero-point energy, spin–orbit coupling or a Hubbard U. VASP gives the energies, forces and stresses, and our own optimiser moves the atoms and the cell, with the stress corrected for the finite cutoff."}, "values": {"volume_Å3_per_atom": 12.21, "density_g_per_cm3": 3.56, "formation_energy_eV_per_atom": -2.302, "band_gap_eV": 2.3, "least_direct_gap_eV": 2.3, "magnetic_order": "antiferromagnetic", "net_spin_moment_μB_per_formula_unit": 0.0, "largest_atomic_spin_moment_μB": 4.15}, "structure": {"cell": {"a": 9.667, "b": 9.524, "c": 5.404, "beta": 101.06}, "sites": [["Mn", "4e", 0.2498, -0.0044, 0.499], ["Mn", "4e", 0.25, 0.6373, 0.4993], ["Si", "4e", 0.0481, 0.1669, 0.7791], ["Si", "4e", 0.4522, 0.1668, 0.2227], ["O", "4e", 0.0996, 0.2298, 0.067], ["O", "4e", 0.1248, 0.6622, 0.7799], ["O", "4e", 0.1256, 0.0171, 0.7598], ["O", "4e", 0.3749, 0.6622, 0.2185], ["O", "4e", 0.3749, 0.0166, 0.2393], ["O", "4e", 0.4004, 0.2686, 0.4363]], "relaxed_in": "BEEF-vdW", "starting_structure": "a measured one from the Crystallography Open Database", "before_relaxation": {"space_group": "P2_1/c", "cell": {"a": 9.627, "b": 9.179, "c": 5.298, "beta": 103.29}, "sites": [["Mn", "4e", 0.2465, 0.0181, 0.4757], ["Mn", "4e", 0.249, 0.6507, 0.4809], ["Si", "4e", 0.0498, 0.1646, 0.805], ["Si", "4e", 0.4569, 0.1615, 0.2431], ["O", "4e", 0.1017, 0.2106, 0.1166], ["O", "4e", 0.1226, 0.659, 0.768], ["O", "4e", 0.1294, 0.0185, 0.7544], ["O", "4e", 0.3709, 0.6587, 0.1921], ["O", "4e", 0.3794, 0.0058, 0.2156], ["O", "4e", 0.3976, 0.2367, 0.4846]]}}, "measured": ["Measured at an unlisted temperature: a = 9.627 Å, b = 9.179 Å, c = 5.298 Å and β = 103.29° (Tokonami et al., Mineralogical Journal 9, 424, 1979; COD 1544671). That crystal was made under high pressure. The relaxed volume is 7.2% larger. In the measured cell, the relaxed fractional coordinates put the farthest atom 0.39 Å from its measured place."], "notes_on_the_results": {"notes": ["Relaxed MnSiO₃: space group P2_1/c, which is within 0.1 Å of space group C2/c, 40 atoms in the primitive cell, 12.21 Å³ per atom, 3.56 g/cm³", "Neighbours: Mn1 has 4 O (2 at 2.03 and 2 at 2.14 Å) [MnO₄, with angles of 91, 92, 96 and 169°]. Mn2 has 6 O (2 at 2.13, 2 at 2.17 and 2 at 2.44 Å) [MnO₆ octahedron, uneven bonds, angles 77 to 100°]. Si1 and Si2 have 4 O at 1.62 to 1.66 Å [SiO₄ tetrahedron, angles 106 to 115°]. O1 and O6 have 2 Si at 1.65 to 1.66 Å (142° apart). O2 and O4 have 1 Si at 1.64 Å and 3 Mn (2 at 2.13 to 2.14 and 1 at 2.44 Å). O3 and O5 have 1 Si at 1.62 Å and 2 Mn at 2.03 to 2.17 Å. The shortest Mn–Mn distance is 2.98 Å, Si–Si 3.13 Å and Mn–Si 3.14 Å.", "DFT ends in this structure both from the starting structure and from a learned potential's guess.", "Formation energy: −2.302 eV per atom, from α-Mn (space group I-43m, taken as ferrimagnetic, unlike the real metal), Si (space group Fd-3m) and O₂ molecules.", "Magnetism: antiferromagnetic, with no net moment. Spins are opposed in all of the Mn1–Mn2 pairs at 2.98 Å and in all at 3.41 Å. The moments within atomic spheres, whose radii are about 0.4 of each atom's shortest bond and so grow with it, are Mn1 ±3.97, Mn2 ±4.15 μB.", "This is the lowest state found from 33 collinear starts. On the structure relaxed from parallel spins, rougher runs with fewer k-points give the states these energies in meV per Mn, by the share of pairs that are opposed: this order (all of Mn1–Mn2 at 3.08 Å, none of Mn2–Mn2 at 3.37 Å, all of Mn1–Mn1 at 4.84 Å and all at 4.85 Å), −36; all of Mn1–Mn2 at 3.08 Å, none of Mn2–Mn2 at 3.37 Å, all of Mn1–Mn1 at 4.84 Å and none at 4.85 Å, −35; all of Mn1–Mn2 at 3.08 Å, none of Mn2–Mn2 at 3.37 Å, none of Mn1–Mn1 at 4.84 Å and all at 4.85 Å, −35; parallel, 0. With each relaxed and with the full k-points, this state lies 47 meV per Mn below parallel spins. The list leaves out further states, from −35 up.", "Band gap (BEEF-vdW): 2.30 eV, direct, at Γ."]}, "run_times": {"this_calculation": ["The learned potential PET-OMat, first guess at the structure, which DFT may not use (40 atoms): 13 s on 4 vCPUs (Intel Xeon).", "VASP, BEEF-vdW single point, 36 runs (spin-polarised, light settings): from 2.0 min (40 atoms, 12 k-points) to 23 min (80 atoms, 6 k-points) on 32 vCPUs, summing to 3.2 h.", "The learned potential PET-OMat, finite-difference Hessian to precondition DFT's relaxation, 10 runs (40 atoms): 13 to 16 s each on 4 vCPUs (AMD EPYC), summing to 2.5 min.", "VASP, BEEF-vdW relaxation, 10 runs (40 atoms, spin-polarised): from 16 min (12 k-points, 4 steps) to 34 min (54 k-points, 3 steps) on 32 vCPUs, summing to 3.7 h.", "VASP, BEEF-vdW single point with band energies (40 atoms, 54 k-points, bands at 96 k-points, spin-polarised): 61 min on 32 vCPUs (AMD EPYC).", "Together these used 255 vCPU-hours."]}}